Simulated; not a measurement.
{"formula": "GeSe", "space_group": "Fm-3m", "property": "Seebeck coefficient against doping and temperature", "of": {"carriers": "holes"}, "method": {"name": "Boltzmann equation at a constant relaxation time, on r²SCAN's bands with spin–orbit coupling", "program": "The DFT code and BoltzTraP2 26.3.1", "known_error": "In our tests on six undoped semimetals at 300 K, it had the wrong sign in four, and missed the measured coefficients by 9 to 177 μV/K. In later tests with the DFT code on ScAs and WSi₂, whose bands overlap by over 1 eV, it had the right signs, and missed their small coefficients by up to 7 μV/K. In our tests on 18 doped crystals with gaps under 1 eV in r²SCAN, it missed 76 measured coefficients by 24 μV/K in the median, and nine in ten by under 100."}, "notes": ["The undoped values hang on the gap, and the coefficient above all on the assumption that electrons and holes have the same relaxation time.", "Each mass is that of one parabolic band with as many holes and the same conductivity or Seebeck coefficient. Those are of the holes alone, and count the undoped crystal's own among them.", "While one sign of carrier conducts, the coefficient depends on how the relaxation time changes with energy, and not on its length. The second set of values has scattering in proportion to the density of states, which in doped crystals missed measurements by more, nearly always falling short, and sometimes had the wrong sign.", "Doping only moves the Fermi level in the static crystal's bands, which is crude at 10²¹ per cm³. Phonon drag and polarons are left out, and whether the crystal can be so doped or so heated isn't calculated.", "The remaining notes are on the crystal's structure and ground state.", "A real form can lie above another if it is made at high pressure or temperature. DFT can also misrank two forms, as r²SCAN puts rutile above anatase, and hcp Co above bcc."], "caution": "Some of these results are doubtful; see the notes after them.", "values": {"net_doping_per_cm3": [1e+18, 1e+19, 1e+20, 1e+21], "seebeck_coefficient_microvolt_per_K": {"300 K": [108, 84, 41, null], "600 K": [54, 116, 98, null], "900 K": [34, 78, 155, null]}, "seebeck_coefficient_with_scattering_by_density_of_states_microvolt_per_K": {"300 K": [92, 22, -5, null], "600 K": [80, 53, -6, null], "900 K": [67, 58, 7, null]}, "conductivity_over_relaxation_time_1e18_per_ohm_m_s": {"300 K": [1.1, 4.7, 26, null], "600 K": [3.4, 5.0, 25, null], "900 K": [7.8, 8.5, 24, null]}, "undoped_seebeck_coefficient_microvolt_per_K": {"300 K": 59, "600 K": 41, "900 K": 28}, "undoped_seebeck_coefficient_with_scattering_by_density_of_states_microvolt_per_K": {"300 K": 111, "600 K": 82, "900 K": 68}, "undoped_conductivity_over_relaxation_time_1e18_per_ohm_m_s": {"300 K": 0.86, "600 K": 3.4, "900 K": 7.8}, "undoped_carriers_of_each_sign_per_cm3": {"300 K": 1e+18, "600 K": 5.7e+18, "900 K": 1.7e+19}, "fermi_level_below_the_valence_band_top_eV": {"300 K": [0.04, 0.13, 0.36, null], "600 K": [0.06, 0.12, 0.34, null], "900 K": [0.09, 0.12, 0.29, null]}, "conductivity_mass_in_electron_masses": {"300 K": [0.046, 0.06, 0.11, null], "600 K": [0.065, 0.071, 0.11, null], "900 K": [0.089, 0.092, 0.12, null]}, "seebeck_mass_in_electron_masses": {"300 K": [0.1, 0.14, 0.3, null], "600 K": [0.15, 0.17, 0.38, null], "900 K": [0.26, 0.27, 0.49, null]}, "highest_power_factor_over_relaxation_time_1e10_W_per_m_K2_s": {"300 K": 19, "600 K": 84, "900 K": 150}, "doping_at_that_power_factor_per_cm3": {"300 K": 3e+20, "600 K": 4e+20, "900 K": 5e+20}, "seebeck_coefficient_at_that_power_factor_microvolt_per_K": {"300 K": 58, "600 K": 108, "900 K": 134}, "with_a_coefficient_of_at_least_100_microvolt_per_K": {"highest_power_factor_over_relaxation_time_1e10_W_per_m_K2_s": {"300 K": 3.1}, "doping_at_that_power_factor_per_cm3": {"300 K": 6e+18}, "seebeck_coefficient_at_that_power_factor_microvolt_per_K": {"300 K": 101}}, "gap_of_these_bands_eV": 0.03}, "structure": {"cell": {"a": 5.619}, "sites": [["Ge", "4a", 0, 0, 0], ["Se", "4b", 0.5, 0.5, 0.5]], "relaxed_in": "r²SCAN", "starting_structure": "a calculated one from the Materials Project"}, "ground_state": {"method": "r²SCAN", "program": "dft", "energy_above_hull_meV_per_atom": 100, "magnetic_order": "none"}, "notes_on_the_results": {"notes": ["The undoped crystal's own electrons and holes change the coefficient by 10 μV/K or more up to 10¹⁸ per cm³ at 300 K, up to 10¹⁹ at 600 K and up to 10¹⁹ at 900 K, and the second set's often at heavier doping and lower temperature too. Those values hang on the gap, and on giving electrons and holes the same relaxation time. r²SCAN usually makes a gap too narrow. HSE06 gives these bands a gap of 0.14 eV.", "The bands have a gap of 0.03 eV, against a gap or overlap of under 0.05 eV without spin–orbit coupling. A narrow gap or an overlap can change much with the method, and these results with it.", "Within 0.3 eV of their top, the valence bands have maxima at L (4 valleys). Valleys with a barrier of under 15 meV between them count as one. Where two bands cross, the interpolation can make the crossing look like a valley.", "The sums count the calculated bands' states within 1.2 eV of the band edges, with BoltzTraP2's limit on the Fermi function's argument (fd._FD_XMAX) set to 60. For the second set, our script finds the mean squared velocity at each energy in bins of 0.005 meV, on up to eight randomly shifted k-meshes.", "BoltzTraP2 interpolated the bands from 425 k-points that symmetry leaves distinct, and misses further points near the edges by about 3 meV. As a check, the sums were repeated with those further points in the interpolation, and on a coarser mesh of the interpolated bands, each time with other random shifts. That changes the given tables of Seebeck coefficients and conductivities by 3% or less, with a coefficient's size taken as at least 86 μV/K and at most 500.", "If the real crystal has a gap, even HSE06 may leave it too narrow or closed, since the structure was relaxed without one, which can move the bonds that set it.", "A null Seebeck coefficient at one doping is where the Fermi level would lie over 0.5 eV beyond the gap, which wasn't calculated.", "The highest power factor is sought among the dopings of 10¹⁷ to 10²¹ per cm³ that give the coefficient the carriers' own sign, and leave the Fermi level within 0.5 eV of the gap. At 300, 600 and 900 K it is still rising at one of those limits. At 300 K its coefficient is under 100 μV/K in size, so the carriers' own conduction of heat would leave a poor thermoelectric.", "The remaining notes are on the crystal's structure and ground state.", "Another structure of this formula, one from Alexandria in space group R-3m, whose strongest bonds, judged by their lengths, form layers, lies 97 meV per atom below the crystal.", "The ground state's bands, in r²SCAN, touch or overlap only slightly, and that functional can close a real gap."]}, "run_times": {"this_property": ["r²SCAN+SOC single point with band energies, 4 runs (2 atoms, 432 k-points): from 7 s (bands at 45 k-points) to 11 s (bands at 187 k-points) on 4 vCPUs (AMD EPYC), summing to 33 s.", "BoltzTraP2, band interpolation and Boltzmann transport, 3 runs (2 atoms, 4 bands): from 42 s (453 irreducible k-points) to 59 s (425 irreducible k-points) on 4 vCPUs (AMD EPYC), summing to 2.4 min.", "BoltzTraP2, band interpolation and search for valleys (2 atoms, 4 bands, 425 irreducible k-points): 33 s on 4 vCPUs (Intel Xeon).", "Together these used 14 vCPU-minutes."]}}